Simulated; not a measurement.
{"formula": "CaNiIn5", "space_group": "P4/mmm", "property": "surface energy and work function", "of": {"face": "(1 0 0)", "terminations": ["CaNiIn2, with 3 In at 2.30 Å beneath it as cut", "3 In, with CaNiIn2 at 2.30 Å beneath it as cut"]}, "method": {"name": "r²SCAN on a slab", "program": "dft", "known_error": "In our r²SCAN tests, work functions were 0.2 eV too low on average and up to 0.7 (37 faces of 16 crystals), and five elements' mean surface energies within 21% of measurement; compounds' are untested."}, "notes": ["The slab has no spin, so any moment that Ni would take up at the face is left out.", "The surface stress is rough: in our test on one face of a metal, it went from 0.8 to 1.9 N/m with the mesh and the thickness.", "The cut breaks 17.4 In–In (3.24 to 3.26 Å), 11.6 Ca–In (3.24 to 3.26 Å) and 5.8 Ni–In (2.73 Å) bonds per nm², for the two new faces together.", "The slab's two sides differ, so its energy and stress are their means, and any pair of numbers is in the order of the terminations.", "The slab is bare and stoichiometric. A learned potential (PET-OMat) chose its cut and starting positions, from which r²SCAN relaxed it, with its middle held. A reconstruction may have been missed, and no other thickness was tried."], "values": {"mean_surface_energy_J_per_m2": 0.74, "work_function_eV": [3.61, 4.28], "mean_tensile_surface_stress_averaged_over_directions_N_per_m": 1.2, "outer_atoms_move_out_from_slab_middle_A": [{"Ca": 0.19, "Ni": -0.23, "In": 0.06}, {"In": 0.09}]}, "structure": {"cell": {"a": 4.607, "c": 7.479}, "sites": [["Ca", "1a", 0, 0, 0], ["Ni", "1b", 0, 0, 0.5], ["In", "1c", 0.5, 0.5, 0], ["In", "4i", 0, 0.5, 0.3052]], "relaxed_in": "r²SCAN", "starting_structure": "a calculated one from the Alexandria database", "slab": {"atoms": 21, "thickness_A": 13.8, "surface_cell": {"a": 4.61, "b": 7.48, "gamma": 90.0}}}, "ground_state": {"method": "r²SCAN", "program": "dft", "energy_above_hull_meV_per_atom": 18, "magnetic_order": "none"}, "notes_on_the_results": {"notes": ["Another cut of this face gives 0.8 J/m²."]}, "run_times": {"this_property": ["The learned potential PET-OMat, first guess at the structure, which DFT may not use (7 atoms): 8 s on 4 vCPUs (Intel Xeon).", "The learned potential PET-OMat, screening and relaxations of candidate slabs, 3 runs (at most 112 atoms): from 29 s (1 face) to 2.8 min (13 faces) on 16 vCPUs, summing to 4.0 min.", "r²SCAN relaxation in a fixed cell, 4 runs (cell with vacuum): from 19 s (14 atoms, 64 k-points, 4 steps) to 3.2 min (42 atoms, 24 k-points, 4 steps) on 16 vCPUs (Intel Xeon), summing to 7.1 min.", "r²SCAN single point, 4 runs: from 27 s (14 atoms, 720 k-points) to 1.9 min (42 atoms, 48 k-points, cell with vacuum) on 16 vCPUs (Intel Xeon), summing to 4.5 min.", "r²SCAN single point, 4 runs: from 37 s (7 atoms, 1,296 k-points) to 81 s (7 atoms, 1,458 k-points) on 4 vCPUs (Intel Xeon), summing to 4.1 min.", "Together these used 4.4 vCPU-hours.", "These runs were for 4 cuts of its faces together."]}}